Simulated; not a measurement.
{"formula": "Cu2MgO3", "space_group": "Pmmn", "property": "Bader charges", "method": {"name": "r²SCAN, with Bader's analysis of the density", "program": "our DFT code", "known_error": "In our tests on over 100 crystals, our DFT code's and VASP's mean charges of an element differed by 0.01 e in the median, and by about 0.3 e at most, in perchlorates, where our DFT code's match a calculation with all the electrons."}, "notes": ["A Bader charge is not an oxidation state: in a salt it's usually smaller, and in an alloy it also counts how the atoms share the space.", "Our own script averages the atoms' charges, and gives any maximum of the density on a bond between two like atoms of a non-metal or metalloid to those atoms.", "The remaining notes are on the crystal's structure and ground state.", "r²SCAN can choose the wrong magnetic order, or give one to a crystal that really has none."], "caution": "The crystal's structure or ground state is in some doubt; see the notes after the results.", "values": {"mean_charges_e": {"Cu": 1.11, "Mg": 1.76, "O": -1.33}, "mean_basin_volumes_Å3": {"Cu": 9.7, "Mg": 4.6, "O": 11.9}}, "structure": {"origin_choice": 2, "cell": {"a": 4.001, "b": 9.381, "c": 3.184}, "sites": [["Cu", "4e", 0.25, 0.5867, 0.1652], ["Mg", "2a", 0.25, 0.25, 0.3809], ["O", "2b", 0.25, 0.75, 0.5238], ["O", "4e", 0.25, 0.0969, 0.8892]], "relaxed_in": "r²SCAN", "starting_structure": "a measured one from the Crystallography Open Database"}, "ground_state": {"method": "r²SCAN", "program": "our DFT code", "energy_above_hull_meV_per_atom": 35, "magnetic_order": "antiferromagnetic"}, "notes_on_the_results": {"notes": ["The remaining notes are on the crystal's structure and ground state.", "Without a U, the gap in r²SCAN of a compound with moments on an open d shell can be several times too narrow."]}, "run_times": {"this_property": ["Our DFT code, r²SCAN single point with Bader charges (24 atoms, 168 k-points, spin-polarised): 41 s on 16 vCPUs (Intel Xeon)."]}}